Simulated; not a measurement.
{"formula": "Ba2La2Se5", "space_group": "Cmce", "property": "orbital make-up of the electronic states", "method": {"name": "r²SCAN+rVV10, with Löwdin's projections of the states", "program": "our DFT code", "known_error": "In our tests on 61 crystals, our DFT code and VASP agreed within 0.05 eV on a centre and 1 point on a share nine times in ten, but another choice of orbitals often changes a share by 10 to 60% of itself, and typically moves a centre by 0.1 eV, or by 0.3 for an early metal's d and 0.7 for a metal's p."}, "notes": ["Our DFT code projects the states on free atoms' orbitals, made orthogonal by Löwdin's method, and our own script averages over energy, so counts and shares are approximate.", "A shell's centre is the mean energy of the middle 80% of its filled states, over all its element's atoms, and its marks are the means around their 10% and 90% points. Its count includes its share of the bonds, so a formally empty shell has one too.", "Energies are from the valence-band top, and states are counted down to −12 eV, or −17 for Ba 5p, La 5d and Se 4p. A shell may have gaps between its marks, so its centre is a mean and needn't be a level. Weight in a distant band can pull a mark far out, and the centre too.", "The shares of the highest filled and the lowest empty state are means over any states that are degenerate with them. Those within 0.3 eV can differ, since a flatter band nearby can outweigh that state.", "The rest of the states lies in shells that aren't named, such as most elements' outer s, or in no orbital, as between the atoms. Most metals' empty p shells aren't projected on, so their neighbours' counts and shares take in part of that weight.", "The empty d shell of Ba is projected on for the shares, and not for the counts.", "The d shells of Ba and La are wide enough to take in part of the neighbours' states, so their weight in the filled states can be too high.", "The f shell of La is empty in the free atom, so its count is mixed in from other states, and its weight in the filled states depends much on the projection.", "r²SCAN puts the empty f levels of La too low, so their share of the lowest empty states can be too high.", "These states are calculated without spin–orbit coupling, which would split Ba 5p and Se 4p.", "The remaining notes are on the crystal's structure and ground state.", "The gap in r²SCAN+rVV10 is typically 20 to 30% too narrow, by our tests."], "structure": {"cell": {"a": 15.768, "b": 8.296, "c": 8.306}, "sites": [["Ba", "8d", 0.2, 0, 0], ["La", "8f", 0, 0.1594, 0.3401], ["Se", "4a", 0, 0, 0], ["Se", "16g", 0.1266, 0.1526, 0.6508]], "relaxed_in": "r²SCAN+rVV10", "starting_structure": "a calculated one from the Alexandria database"}, "values": {"filled_shells": {"Ba 5p": {"electrons_per_atom": 6.0, "centre_eV": -12.49, "lower_mark_eV": -13.0, "upper_mark_eV": -11.2}, "La 5d": {"electrons_per_atom": 1.8, "centre_eV": null, "lower_mark_eV": null, "upper_mark_eV": -1.0}, "La 4f": {"electrons_per_atom": 0.2, "centre_eV": -1.23, "lower_mark_eV": -3.5, "upper_mark_eV": -0.4}, "Se 4p": {"electrons_per_atom": 5.0, "centre_eV": -1.69, "lower_mark_eV": -2.9, "upper_mark_eV": -0.5}}, "shares_within_0.3_eV_of_the_valence_band_top_percent": {"Se 4p": 89, "La 4f": 3, "Ba 5d": 3, "La 5d": 2, "the rest": 3}, "shares_within_0.3_eV_of_the_conduction_band_bottom_percent": {"La 5d": 69, "Ba 5d": 11, "La 4f": 10, "Se 4p": 4, "the rest": 6}, "shares_of_the_highest_filled_state_percent": {"Se 4p": 93, "La 4f": 3, "Ba 5d": 1, "the rest": 3}, "shares_of_the_lowest_empty_state_percent": {"La 5d": 69, "Ba 5d": 15, "La 4f": 7, "Se 4p": 3, "the rest": 6}}, "ground_state": {"method": "r²SCAN+rVV10", "program": "our DFT code", "energy_above_hull_meV_per_atom": 6, "magnetic_order": "none"}, "notes_on_the_results": {"notes": ["Part of La 5d lies far down, among the s bands, which pull its lower mark down to −11.4 eV, and can pull its centre too, which comes out at −2.96 eV, so neither is given as a value.", "The highest energy at which Ba 5p holds most of the states is −12.36 eV, and the next band begins 0.10 eV above that."]}, "run_times": {"this_property": ["Our DFT code, r²SCAN+rVV10 single point with density of states, 2 runs (18 atoms, 48 k-points, 448-point k-mesh for the density of states): 49 to 77 s each on 16 vCPUs (AMD EPYC).", "Of these, the runs added for the analysis of the shells (methods run: r²SCAN+rVV10) used 13 vCPU-minutes.", "Of these, the runs added for the analysis of the band edges (methods run: r²SCAN+rVV10) used 21 vCPU-minutes.", "A calculation may also rest on runs that weren't added for it."]}}